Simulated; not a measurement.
{"formula": "Tl10Hg3Cl16", "space_group": "I4/m", "property": "refractive index and optical absorption", "method": {"name": "r²SCAN+rVV10 by independent particles, moved to HSE06's gap, without excitons, local fields, phonons or spin–orbit coupling", "program": "dft", "known_error": "In our tests on 54 crystals with direct gaps over 1.2 eV, it missed the refractive index measured below the gap by 3% on average, while Abbe numbers were about a quarter too high, and absorption near the edge was often only half the measured."}, "notes": ["If p, d or f levels of Tl and Hg form a band edge, spin–orbit coupling mixes them, which can brighten a weak or forbidden transition, though not one that parity forbids.", "The onsets share the error of HSE06's gap. In our tests on 150 semiconductors to which it gave 1 to 4 eV, HSE06 missed the measured gap by 0.3 eV on average, and was up to about 1 eV too narrow in ionic ones.", "In our tests on five halides of Tl or Pb, HSE06's gap with the coupling was 0.4 to 1.0 eV narrower than the measured one.", "The remaining notes are on the crystal's structure and ground state.", "Without spin–orbit coupling, the gap in r²SCAN+rVV10 of a halide of Tl or Pb is typically about 10% too narrow."], "caution": "Some of these results are doubtful; see the notes after them.", "structure": {"cell": {"a": 8.306, "c": 23.699}, "sites": [["Tl", "4e", 0, 0, 0.2632], ["Tl", "16i", 0.1326, 0.3363, 0.4105], ["Hg", "2a", 0, 0, 0], ["Hg", "4d", 0, 0.5, 0.25], ["Cl", "4e", 0, 0, 0.1002], ["Cl", "4e", 0, 0, 0.3993], ["Cl", "8h", 0.1512, 0.3257, 0], ["Cl", "16i", 0.173, 0.665, 0.3148]], "relaxed_in": "r²SCAN+rVV10", "starting_structure": "a calculated one from the Materials Project"}, "values": {"refractive_index_at_long_wavelengths": 2.13, "electronic_permittivity": 4.56, "refractive_index_at_589_nm": 2.23, "refractive_index_at_589_nm_by_polarisation": {"across c": 2.22, "along c": 2.24}, "birefringence_at_long_wavelengths": 0.012, "birefringence_at_589_nm": 0.015, "abbe_number": 15, "onset_of_direct_absorption_at_1_per_μm_eV": 3.36, "onset_above_band_gap_eV": 0.05, "onset_of_direct_absorption_at_10_per_μm_eV": 3.63, "direct_absorption_at_589_nm_per_μm": 0, "efficiency_of_an_ideal_solar_cell_0.5_μm_thick_by_direct_absorption_percent": 1.9}, "ground_state": {"method": "r²SCAN+rVV10", "program": "dft", "energy_above_hull_meV_per_atom": 9, "magnetic_order": "none"}, "notes_on_the_results": {"notes": ["Every transition is moved up by 0.61 eV, which makes the least direct gap 3.34 eV, as in HSE06. The band gap in HSE06 is 3.31 eV, and without phonons nothing is absorbed between the two.", "The transition across r²SCAN+rVV10's least direct gap, at Γ, is weak: its Kane energy 2|p|²/m is 0.41 eV, as a mean over polarisations (0.61 across c and 0.00 along c). That is summed over the 2 transitions within about 0.03 eV of the lowest. The first transition at that point whose mean Kane energy is 1 eV or more lies 0.03 eV higher.", "The polarisations' onsets lie close together: their spread, from where one reaches 1 per μm to where all do, is 0.02 eV.", "Up to 10 eV, the mean ε₂, smoothed by 0.1 eV, has peaks of 2.4 at 3.8 eV, 8.6 at 7.0 eV and 3.8 at 9.6 eV.", "Spin–orbit coupling, which is left out, narrows the least direct gap by 0.06 eV, and may move the onsets by as much."]}, "run_times": {"this_property": ["HSE06 single point with band energies (29 atoms, 16 k-points, bands at 2 k-points): 39 s on 32 vCPUs (AMD EPYC).", "r²SCAN+rVV10 single point with independent-particle optics (29 atoms, 32 k-points, 296 bands, k·p interpolation between the k-points): 59 s on 16 vCPUs (AMD EPYC).", "r²SCAN+rVV10 single point with independent-particle optics (29 atoms, 32 k-points, 1 k-point for the optics, 62 empty bands): 43 s on 16 vCPUs (AMD EPYC).", "Together these used 48 vCPU-minutes."]}}